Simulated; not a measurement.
{"material": "Gd₃Si₅ on AlGaN₂(0001)", "family": "contacts to nitride semiconductors", "design": {"semiconductor": "AlGaN2", "face": "(0001)", "contact": "Gd3Si5"}, "name": "Gd₃Si₅ on AlGaN₂(0001)", "semiconductor": "AlGaN2", "semiconductor_face": "(0001)", "contact": "Gd3Si5", "contact_structure": "AlB₂ type with ordered vacancies", "contact_space_group": "P-62m", "spin": "none, so any magnetic order is left out", "terminating_element": null, "segregated_element": null, "method": "Periodic cells of alternating semiconductor and contact, each with two interfaces and its own orientation of the contact, which takes the strain. The learned potential PET-MAD chose each cell's endings and arrangement. Our DFT code then relaxed all but the semiconductor's middle in r²SCAN (PAW, 480 eV). That build's own runs of the bulk crystals set its energies and levels against tables of the crystals' lattices, energies of formation and HSE06 band edges. A barrier joins r²SCAN's Fermi level to the bulk's HSE06 band edges through the electrostatic potential in that middle, with spin–orbit coupling in the valence edge. It is the named face's, and the interface energy is the mean of that face's and the opposite one's. The interface energy is against the bulk semiconductor and the strained contact, whose strain energy is the learned potential's, at the chemical potentials given, which are in the middle of any range that is left free, and against the pure element for any added atoms. That with no reservoir has each cell at the potentials that favour it least, of those that the two crystals allow with the difference between the two mixed elements held as given. A relaxation has settled once its forces are under 0.12 eV/Å and the next step promises under 0.03 eV, or once they are under 0.35 eV/Å and two steps have gained under 0.03 eV.", "check_against_measurements": {"summary": "This method failed its comparison with measurements on such contacts. Against published electron barriers of 13 contacts on GaN and AlN, it was 1.16 eV off (root mean square), though studies of n-type and p-type layers differ by more than that among themselves. Within one study, the difference between two contacts was 1.00 eV off, which is worse than the 0.42 eV of predicting none. AlGaN₂, BN, most compounds and interface energies are unchecked. That comparison came before the search was made to favour stoichiometric faces, and a rerun of most of its cases was still worse than predicting none. The calculated gaps of GaN and AlN are 3.15 and 5.61 eV, against a measured 3.43 (Liu et al., MRS Proceedings) and 6.02 (Physical Review B 82, 075208, 2010). So these values are this method's, and aren't known to be a real contact's.", "properties": {}}, "notes": ["across this face the ordered alloy is a stack of pure planes, and each face is tried with only three of its four endings, so which parent compound's layer the contact meets, and a surplus of up to a plane, needn't be a preference", "on this polar face the barrier is rough, as the potential's slope in the semiconductor's middle is followed in a straight line to the face", "the 4f electrons of Gd are held in the core, as for a trivalent atom", "every interface is clean and at 0 K; the search lets the outer 3 to 4 Å of each crystal mix, which for a reactive metal can take up most or all of the contact, as that may be only 11 Å thick", "the search is short and can miss the lowest arrangement, and the barriers have no image lowering or band bending", "the k-mesh is shifted to leave out the zone's centre, so states at a band's very edge aren't sampled; a negative barrier means that the Fermi level lies in the band, and its size is rough", "VASP supplied the band edges' small steps from the k-mesh to the true extrema, and the spin–orbit shift", "the learned potential was given Y in place of Gd", "the two mixed elements' chemical potentials differ as the energies of formation of AlN and GaN do, or as nearly as the contact allows", "in choosing the cells, any more or less N than a stoichiometric face has was priced at whichever end of the semiconductor's range of chemical potentials favours it least", "AlGaN₂ is an ordered crystal, which stands for the alloy with equal parts", "the search could add or remove outer atoms, so the element that meets the contact needn't be the one that usually ends this face"], "caution": "Some of these results are doubtful; see the notes after them.", "electron_barrier_eV": null, "hole_barrier_eV": null, "hse06_band_gap_eV": 4.18, "interface_energy_J_per_m2": 0.69, "interface_energy_with_no_reservoir_J_per_m2": 2.27, "values_are": "means over the cells", "cells_without_a_result": 0, "barrier_standard_error_eV": null, "barrier_standard_error_is": null, "chemical_potentials_against_the_elements_eV": {"Al": -2.6, "Ga": -0.65, "N": -0.65, "Gd": -0.97, "Si": -0.58}, "cells": [{"contact_face": "(0001)", "contact_strains_percent": [-6.1, -6.1], "area_angstrom2": 34.3, "formula": "Al16Ga16Gd14N35Si15", "electron_barrier_eV": null, "hole_barrier_eV": null, "interface_energy_J_per_m2": 0.69, "rough_electron_barrier_at_the_opposite_face_eV": null, "depth_of_the_deepest_atom_whose_bonding_differs_from_the_bulks_angstrom": 5.5, "k_mesh": [6, 6, 1], "largest_force_eV_per_angstrom": 0.065, "relaxation_settled": true, "thickest_mixed_layer_angstrom": 1.7, "contact_atoms": 29, "contact_atoms_over_3.6_angstrom_from_the_semiconductors": 19, "structure_from_the_learned_potential": {"lattice_angstrom": [[6.291, 0.0, 0.0], [-3.145, 5.448, 0.0], [0.535, -2.726, 39.03]], "species": ["Si", "Si", "Si", "Si", "Si", "Gd", "Gd", "Gd", "N", "N", "N", "N", "Ga", "Ga", "Ga", "Ga", "N", "N", "N", "N", "Al", "Al", "Al", "Al", "N", "N", "N", "N", "Ga", "Ga", "Ga", "Ga", "N", "N", "N", "N", "Al", "Al", "Al", "Al", "N", "N", "N", "N", "Ga", "Ga", "Ga", "Ga", "N", "N", "N", "N", "Al", "Al", "Al", "Al", "N", "N", "N", "N", "Ga", "Ga", "Ga", "Ga", "Al", "Al", "Al", "Al", "N", "N", "N", "N", "Gd", "Gd", "N", "N", "N", "Gd", "Gd", "Gd", "Si", "Si", "Si", "Si", "Si", "Gd", "Gd", "Gd", "Si", "Si", "Si", "Si", "Si", "Gd", "Gd", "Gd"], "cartesian_positions_angstrom": [[1.587, 2.752, -14.69], [-1.561, 4.573, -14.63], [-0.763, 2.322, -14.612], [3.138, 0.94, -14.613], [2.385, 5.003, -14.618], [0.723, 0.957, -12.535], [3.572, 2.907, -12.535], [0.464, 4.404, -12.549], [1.572, 2.723, -10.757], [-0.0, 5.433, -10.556], [4.704, 2.73, -10.553], [0.011, 0.006, -10.566], [1.618, 4.539, -9.837], [-1.572, 4.542, -9.833], [-0.026, 1.854, -9.835], [3.125, 1.775, -9.838], [1.579, 4.532, -7.914], [3.136, 1.815, -7.914], [0.005, 1.824, -7.913], [-1.573, 4.54, -7.903], [-3.14, 5.45, -7.308], [-0.001, 5.442, -7.309], [4.713, 2.728, -7.309], [1.573, 2.724, -7.297], [-0.002, 0.003, -5.438], [-1.576, 2.723, -5.439], [3.147, 0.0, -5.439], [1.572, 2.725, -5.43], [1.573, 4.542, -4.748], [3.145, 1.815, -4.748], [-1.573, 4.541, -4.752], [-0.002, 1.817, -4.748], [1.573, 4.54, -2.798], [3.145, 1.816, -2.798], [-1.573, 4.54, -2.798], [0.0, 1.816, -2.798], [0.0, 0.0, -2.226], [-1.573, 2.724, -2.226], [3.145, 0.0, -2.226], [1.573, 2.724, -2.226], [0.0, 0.0, -0.334], [-1.573, 2.724, -0.334], [3.145, 0.0, -0.334], [1.573, 2.724, -0.334], [1.573, 4.54, 0.334], [3.145, 1.816, 0.334], [-1.573, 4.54, 0.334], [0.0, 1.816, 0.334], [1.573, 4.54, 2.3], [3.145, 1.816, 2.3], [-1.573, 4.54, 2.3], [0.0, 1.816, 2.3], [0.0, 0.0, 2.872], [-1.573, 2.724, 2.872], [3.145, 0.0, 2.872], [1.573, 2.724, 2.872], [-0.003, 0.001, 4.745], [-1.556, 2.738, 4.785], [3.145, -0.024, 4.783], [1.547, 2.736, 4.784], [1.616, 4.564, 5.597], [3.141, 1.816, 5.055], [-1.618, 4.57, 5.599], [-0.005, 1.766, 5.597], [0.001, 1.826, 8.184], [-4.693, 4.553, 8.185], [1.579, -0.876, 8.184], [3.159, 1.837, 9.131], [0.008, 3.65, 8.733], [1.526, 0.919, 9.037], [-3.113, 3.71, 9.049], [-1.525, 0.878, 9.038], [0.013, 0.024, 10.722], [0.023, 3.665, 10.987], [2.005, -0.178, 12.277], [-0.812, 1.884, 12.279], [-4.325, 3.866, 12.307], [-2.114, 0.132, 13.463], [-2.136, 3.627, 13.456], [1.097, 1.792, 13.473], [0.505, 3.667, 15.741], [-0.222, -0.368, 15.732], [2.939, 2.225, 15.758], [-1.017, 1.855, 15.782], [2.113, 0.012, 15.784], [1.008, 1.741, 17.939], [4.156, 0.13, 17.938], [-1.963, 3.661, 17.938], [2.122, 0.028, 20.088], [-1.029, 1.846, 20.087], [2.922, 2.266, 20.086], [-0.22, -0.389, 20.086], [0.51, 3.661, 20.086], [1.012, 1.754, 22.245], [4.167, 0.125, 22.246], [-1.969, 3.658, 22.246]]}, "structure_relaxed_in_r2scan": {"lattice_angstrom": [[6.291, 0.0, 0.0], [-3.145, 5.448, 0.0], [0.537, -2.709, 39.244]], "species": ["Si", "Si", "Si", "Si", "Si", "Gd", "Gd", "Gd", "N", "N", "N", "N", "Ga", "Ga", "Ga", "Ga", "N", "N", "N", "N", "Al", "Al", "Al", "Al", "N", "N", "N", "N", "Ga", "Ga", "Ga", "Ga", "N", "N", "N", "N", "Al", "Al", "Al", "Al", "N", "N", "N", "N", "Ga", "Ga", "Ga", "Ga", "N", "N", "N", "N", "Al", "Al", "Al", "Al", "N", "N", "N", "N", "Ga", "Ga", "Ga", "Ga", "Al", "Al", "Al", "Al", "N", "N", "N", "N", "Gd", "Gd", "N", "N", "N", "Gd", "Gd", "Gd", "Si", "Si", "Si", "Si", "Si", "Gd", "Gd", "Gd", "Si", "Si", "Si", "Si", "Si", "Gd", "Gd", "Gd"], "cartesian_positions_angstrom": [[1.587, 2.742, -14.74], [-1.56, 4.562, -14.704], [-0.754, 2.322, -14.68], [3.135, 0.925, -14.677], [2.38, 4.989, -14.68], [0.77, 0.934, -12.587], [3.558, 2.946, -12.588], [0.425, 4.35, -12.594], [1.573, 2.727, -10.706], [-0.002, 5.436, -10.531], [4.707, 2.732, -10.53], [0.013, 0.006, -10.536], [1.606, 4.544, -9.85], [-1.572, 4.541, -9.84], [-0.02, 1.845, -9.85], [3.13, 1.786, -9.852], [1.578, 4.533, -7.9], [3.135, 1.816, -7.9], [0.004, 1.825, -7.9], [-1.573, 4.54, -7.882], [-3.141, 5.45, -7.316], [-0.001, 5.444, -7.316], [4.713, 2.727, -7.316], [1.573, 2.724, -7.304], [-0.001, 0.003, -5.429], [-1.574, 2.722, -5.43], [3.148, -0.0, -5.43], [1.572, 2.724, -5.423], [1.574, 4.542, -4.751], [3.146, 1.814, -4.751], [-1.573, 4.54, -4.755], [-0.002, 1.817, -4.751], [1.573, 4.54, -2.798], [3.145, 1.816, -2.798], [-1.573, 4.54, -2.798], [0.0, 1.816, -2.798], [0.0, 0.0, -2.226], [-1.573, 2.724, -2.226], [3.145, 0.0, -2.226], [1.573, 2.724, -2.226], [0.0, 0.0, -0.334], [-1.573, 2.724, -0.334], [3.145, 0.0, -0.334], [1.573, 2.724, -0.334], [1.573, 4.54, 0.334], [3.145, 1.816, 0.334], [-1.573, 4.54, 0.334], [0.0, 1.816, 0.334], [1.573, 4.54, 2.3], [3.145, 1.816, 2.3], [-1.573, 4.54, 2.3], [0.0, 1.816, 2.3], [0.0, 0.0, 2.872], [-1.573, 2.724, 2.872], [3.145, 0.0, 2.872], [1.573, 2.724, 2.872], [0.0, 0.002, 4.719], [-1.554, 2.74, 4.77], [3.147, -0.024, 4.771], [1.549, 2.736, 4.772], [1.62, 4.566, 5.573], [3.145, 1.817, 5.077], [-1.618, 4.571, 5.579], [-0.006, 1.765, 5.574], [-0.01, 1.826, 8.12], [-4.713, 4.54, 8.12], [1.578, -0.894, 8.121], [3.148, 1.825, 9.03], [0.002, 3.64, 8.664], [1.52, 0.913, 8.947], [-3.127, 3.692, 8.957], [-1.54, 0.871, 8.947], [0.014, 0.018, 10.629], [0.033, 3.653, 10.932], [2.014, -0.178, 12.223], [-0.821, 1.866, 12.227], [-4.311, 3.834, 12.295], [-2.115, 0.146, 13.423], [-2.139, 3.615, 13.419], [1.108, 1.776, 13.442], [0.542, 3.673, 15.796], [-0.232, -0.387, 15.769], [2.942, 2.24, 15.806], [-1.006, 1.853, 15.78], [2.113, 0.0, 15.776], [0.996, 1.703, 18.0], [4.143, 0.166, 18.004], [-1.926, 3.664, 17.999], [2.122, 0.029, 20.18], [-1.024, 1.849, 20.182], [2.924, 2.268, 20.177], [-0.215, -0.382, 20.172], [0.518, 3.662, 20.179], [1.0, 1.725, 22.376], [4.152, 0.155, 22.37], [-1.936, 3.663, 22.372]]}}], "notes_on_the_results": {"why_null": "Values of electron_barrier_eV, hole_barrier_eV, barrier_standard_error_eV, barrier_standard_error_is and rough_electron_barrier_at_the_opposite_face_eV that aren't known to be sound are left out.", "notes": ["in cell 1 one or more of the contact's atoms have at least four N neighbours, as in their nitride, which the mixed layer's thickness can miss; the barrier is that of this reacted interface", "in cell 1 the two interfaces together hold much more N than the semiconductor's formula gives, as the search could add and remove atoms; a real contact with less N to draw on could have another barrier", "in its cell the two crystals have mixed, so the interface isn't abrupt: the barrier there is that of the mixed layer found, and not of the contact's own crystal and face, and the interface energy includes the heat of that reaction, as far as this thin cell and short search let it go", "the search could add or remove atoms at the chemical potentials given, as if from a reservoir, and the interface energy includes what that gained; had the two crystals been their only source, with pure elements left over or the alloy's proportions shifted, the same cells would give 2.27 J/m², or less if those elements reacted in turn", "the bulk lattices, and any relaxation that isn't's, with its printed forces, are from older builds, which hold a lanthanide's 4f shell in the core by other PAW files: pslibrary's, with an added f projector"]}, "run_times": ["structure search with the learned potential PET-MAD (96 atoms): 403 s on 16 vCPUs (Intel Xeon).", "r²SCAN relaxation in our DFT code (96 atoms): 659 s on 16 vCPUs (AMD EPYC).", "r²SCAN single point of a contact's cell in our DFT code (96 atoms): 102 s on 16 vCPUs (Intel Xeon).", "r²SCAN single point of the bulk semiconductor in our DFT code (4 atoms): 4 s on 16 vCPUs (AMD EPYC).", "r²SCAN single points of the bulk references in our DFT code, 3 runs (2 to 8 atoms): 5 to 7 s each on 8 vCPUs (AMD EPYC).", "r²SCAN single points of the bulk references in our DFT code, 4 runs (1 to 4 atoms): 4 to 7 s each on 16 vCPUs (AMD EPYC)."]}